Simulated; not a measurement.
{"formula": "AgGaCl5", "space_group": "C2/c", "property": "electric field gradients and quadrupole couplings", "method": {"name": "r²SCAN+rVV10", "program": "dft", "known_error": "In our tests on 74 crystals, none a known magnet or with a U, 83 quadrupole couplings lay typically 10% from the measured ones, but small ones can be far off, and in four salts with nearly degenerate d orbitals Fe's Mössbauer splittings were mostly 1.6 to 3 times too large."}, "notes": ["The gradients are for atoms at rest. Vzz is the tensor's principal value of largest size. A coupling is the size of eQVzz/h, for the isotope's tabulated quadrupole moment Q (Stone, IAEA, INDC(NDS)-0833, 2021). A site's number counts its element's sites in the structure's order.", "The gradients are those of the magnetic state, whose order, uneven filling of the orbitals or slight distortion can give a site a gradient or an asymmetry that the structure's symmetry forbids. Where it makes a site's atoms differ, the largest is given. An NQR line leaves out the hyperfine field of that order, which would split it.", "The remaining notes are on the crystal's structure and ground state.", "r²SCAN+rVV10 can choose the wrong magnetic order, or give one to a crystal that really has none."], "caution": "Some of these results are doubtful; see the notes after them.", "structure": {"cell": {"a": 9.111, "b": 10.122, "c": 8.675, "beta": 111.23}, "sites": [["Ag", "4a", 0, 0, 0], ["Ga", "4e", 0, 0.3286, 0.25], ["Cl", "4e", 0, 0.8942, 0.25], ["Cl", "8f", 0.1415, 0.2025, 0.1466], ["Cl", "8f", 0.1669, 0.4391, 0.4493]], "relaxed_in": "r²SCAN+rVV10", "starting_structure": "a calculated one from the Alexandria database"}, "values": {"sites": {"Ag": {"Vzz_1e21_V_per_m2": -5.79, "asymmetry": 0.21}, "Ga": {"Vzz_1e21_V_per_m2": -4.54, "asymmetry": 0.39, "isotope": "69Ga", "quadrupole_coupling_size_MHz": 18.8, "highest_NQR_line_MHz": 9.62}, "Cl1": {"Vzz_1e21_V_per_m2": 23.0, "asymmetry": 0.45, "Vzz_axis": "along c", "isotope": "35Cl", "quadrupole_coupling_size_MHz": 45.4, "highest_NQR_line_MHz": 23.4}, "Cl2": {"Vzz_1e21_V_per_m2": -15.9, "asymmetry": 0.82, "Vzz_axis": "at 89° to its shortest bond (to Ga)", "isotope": "35Cl", "quadrupole_coupling_size_MHz": 31.5, "highest_NQR_line_MHz": 17.4}, "Cl3": {"Vzz_1e21_V_per_m2": 18.8, "asymmetry": 0.18, "Vzz_axis": "towards a neighbouring Ga", "isotope": "35Cl", "quadrupole_coupling_size_MHz": 37.2, "highest_NQR_line_MHz": 18.7}}}, "ground_state": {"method": "r²SCAN+rVV10", "program": "dft", "energy_above_hull_meV_per_atom": 13, "magnetic_order": "antiferromagnetic"}, "notes_on_the_results": {"notes": ["By Löwdin's projections, Cl1's p orbital along the axis of Vzz holds 1.58 electrons, and the two across it 1.92 each on average; Cl2's p orbital along the axis of Vzz holds 1.94 electrons, and the two across it 1.70 each on average; Cl3's p orbital along the axis of Vzz holds 1.61 electrons, and the two across it 1.91 each on average. These counts move charge from anions to cations, so they compare only between sites with like neighbours, and to about 0.03 electron. In our tests such counts followed large changes of a gradient, but not always those of about 10%.", "Where the asymmetry is near 1, Vzz's sign and axis say little.", "The remaining notes are on the crystal's structure and ground state.", "In r²SCAN+rVV10, a gap as narrow as this crystal's is often half the real one, or less."]}, "run_times": {"this_property": ["r²SCAN+rVV10 single point with electric field gradients (28 atoms, 60 k-points, spin-polarised): 1.9 min on 16 vCPUs (Intel Xeon).", "r²SCAN+rVV10 single point (28 atoms, 60 k-points, spin-polarised): 82 s on 16 vCPUs (AMD EPYC).", "Together these used 52 vCPU-minutes."]}}